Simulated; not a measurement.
{"formula": "GaVO4", "space_group": "Cmcm", "property": "surface energy and band edges", "of": {"face": "(0 1 1)", "termination": "3 O, with O at 0.11 Å beneath it as cut"}, "method": {"name": "r²SCAN on a slab, with HSE06 for the band edges that are marked so", "program": "dft", "known_error": "In our tests on ten faces, ionisation energies were on average 0.4 eV off in HSE06 and 0.8 in r²SCAN, and up to 1.1 and 1.7 too low (MgO), and seven faces' affinities 0.3 and 0.4 eV off on average, and up to 0.9 and 1.2; the surface energy is untested."}, "notes": ["The band edges are the crystal's own, and leave out the face's states in the gap.", "The cut parts a slightly buckled plane of atoms, and a face that ends in the whole plane can have very different values.", "The cut breaks 10.6 Ga–O (1.96 to 2.00 Å) bonds per nm², for the two new faces together.", "The slab is bare and stoichiometric. A learned potential (PET-OMat) chose its cut and starting positions, from which r²SCAN relaxed it, with its middle held. A reconstruction may have been missed.", "The remaining notes are on the crystal's structure and ground state.", "In our tests on thirteen oxides of pentavalent V, the gap in r²SCAN was from 13% narrower than the measured one to 30% wider, and more often wider."], "structure": {"cell": {"a": 5.576, "b": 8.194, "c": 6.017}, "sites": [["Ga", "4a", 0, 0, 0], ["V", "4c", 0, 0.3579, 0.25], ["O", "8f", 0, 0.238, 0.0297], ["O", "8g", 0.2338, 0.9794, 0.25]], "relaxed_in": "r²SCAN", "starting_structure": "a calculated one from the Alexandria database", "slab": {"atoms": 96, "thickness_A": 19.4, "surface_cell": {"a": 5.58, "b": 10.17, "gamma": 90.0}}}, "values": {"surface_energy_J_per_m2": 0.6, "ionisation_energy_eV": 8.7, "electron_affinity_eV": 5.14, "ionisation_energy_hse06_eV": 9.47, "electron_affinity_hse06_eV": 4.71, "gap_at_face_eV": 3.04, "filled_surface_states_above_valence_top_eV": 0.53, "tensile_surface_stress_averaged_over_directions_N_per_m": 0.4, "outer_atoms_move_out_from_slab_middle_A": {"O": {"least": -0.1, "greatest": 0.22}}}, "ground_state": {"method": "r²SCAN", "program": "dft", "energy_above_hull_meV_per_atom": 0, "magnetic_order": "none"}, "run_times": {"this_property": ["The learned potential PET-OMat, first guess at the structure, which DFT may not use (12 atoms): 10 s on 4 vCPUs (AMD EPYC).", "The learned potential PET-OMat, screening and relaxations of candidate slabs, 3 runs (at most 128 atoms): from 92 s (1 face) to 15 min (13 faces) on 16 vCPUs (AMD EPYC), summing to 19 min.", "r²SCAN relaxation in a fixed cell, 6 runs (cell with vacuum): from 15 s (36 atoms, 9 k-points, 6 steps) to 44 s (84 atoms, 8 k-points, 5 steps) on 16 vCPUs (AMD EPYC), summing to 2.9 min.", "r²SCAN single point, 7 runs (cell with vacuum): from 12 s (60 atoms, 6 k-points) to 43 s (96 atoms, 8 k-points) on 16 vCPUs (AMD EPYC), summing to 2.6 min.", "r²SCAN single point, 5 runs: from 8 s (12 atoms, 100 k-points) to 47 s (36 atoms, 16 k-points, cell with vacuum) on 4 vCPUs (AMD EPYC), summing to 97 s.", "r²SCAN single point with band energies, 3 runs (cell with vacuum): from 53 s (60 atoms, 16 k-points, bands at 22 k-points) to 88 s (84 atoms, 10 k-points, bands at 22 k-points) on 16 vCPUs (AMD EPYC), summing to 3.7 min.", "r²SCAN single point with band energies, 2 runs (12 atoms, bands at 1 k-point): 6 s (45 k-points) and 7 s (64 k-points) on 4 vCPUs (AMD EPYC).", "HSE06 single point with band energies (12 atoms, 45 k-points, bands at 3 k-points): 12 s on 16 vCPUs (AMD EPYC).", "HSE06 single point, 3 runs (6 k-points, cell with vacuum): from 3.6 min (36 atoms) to 33 min (60 atoms) on 16 vCPUs (AMD EPYC), summing to 54 min.", "Together these used 22 vCPU-hours.", "These runs were for 3 cuts of its faces together."]}}